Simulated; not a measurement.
{"formula": "Mn3Ta2O8", "space_group": "I4_1/a", "property": "the paramagnet's gap, local moments and mass enhancement, from its d electrons' repulsion", "method": {"name": "DFT+DMFT, starting from the crystal as relaxed in r²SCAN+U (U = 1.7 eV on Mn)", "program": "w2dynamics 1.1.5; Quantum ESPRESSO 7.5; TRIQS 4.0.2", "settings": {"double_counting": "following", "kelvin": 600, "anion_u": true}, "run_in": "r²SCAN+DMFT at 600 K", "by_quantity": ["band gap: r²SCAN+DMFT at 600 K, paramagnetic"], "in_general": "Dynamical mean-field theory solves open d shells' density–density repulsion by quantum Monte Carlo, without magnetic order, spin–orbit coupling or correlations between atoms. It starts from DFT, with a fixed U lowering anions' p levels. U is from linear response (±0.5 eV), and J 70% of the atom's. Gaps are mostly within 1 eV of measurement (Fe₂O₃'s is nearly doubled), γ within about threefold. Some Mott insulators stay metallic. Its bands are r²SCAN's, or PBEsol's if that loop fails, lets a d count run away or loses a high spin. In our tests its gaps on r²SCAN's and PBEsol's bands differed by up to about 0.8 eV, either way. On r²SCAN's its γ was lower in 9 of 10 metals, typically by 15%, and so further below measurement in 8. On r²SCAN's bands over a third of the high-spin oxides of Mn, Fe and Co didn't settle, and so got no values. On PBEsol's, the fluoride MnF₂'s gap is 2 to 4 eV too narrow. Quantum ESPRESSO gives the bands and U. TRIQS gives the orbitals and lattice sums, and w2dynamics the Monte Carlo, which TRIQS repeats. Our own scripts run the loop, fit the self-energy, and derive gaps, masses and γ.", "caveats": ["A broad band may give none, though it holds many states. The gap is found from a self-energy that is continued from imaginary frequencies, so gaps that differ by under about 0.4 eV may differ only by noise.", "Hund's coupling, the double counting and the use of a U on anions were chosen here to suit measured gaps, masses and heat capacities, perhaps including this crystal's."]}, "structure": {"origin_choice": 2, "cell": {"a": 11.274, "c": 9.83}, "sites": [["Mn", "4a", 0, 0.25, 0.125], ["Mn", "4b", 0, 0.25, 0.625], ["Mn", "16f", 0.1156, 0.0443, 0.4065], ["Ta", "16f", 0.0762, 0.0549, 0.8705], ["O", "16f", 0.0374, 0.3968, 0.0194], ["O", "16f", 0.0504, 0.3785, 0.466], ["O", "16f", 0.062, 0.4472, 0.7534], ["O", "16f", 0.1777, 0.4609, 0.2454]], "relaxed_in": "r²SCAN+U (U = 1.7 eV on Mn)", "starting_structure": "a measured one from the Crystallography Open Database"}, "values": {"paramagnet's_state_by_DMFT_(insulator_semimetal_bad_metal_damped_metal_or_Fermi_liquid)": "insulator", "paramagnet's_gap_by_DMFT_in_eV": 3.2, "magnetic_ions'_share_of_the_states_at_the_poorer_edge_of_the_gap_by_DMFT_taken_as_0_if_there_is_no_gap_or_a_wide_band_sets_it_in_%": 3, "mass_enhancement_by_DMFT": null, "electronic_heat_capacity_coefficient_γ_by_DMFT_per_formula_unit_in_mJ/(mol_K²)": null, "paramagnet's_largest_lasting_local_moment_along_one_axis_by_DMFT_in_μB": 4.9, "largest_instantaneous_local_moment_along_one_axis_by_DMFT_in_μB": 4.89}, "notes_on_the_results": {"notes": ["DFT+DMFT of the paramagnet at 600 K, by w2dynamics and TRIQS on Quantum ESPRESSO's r²SCAN bands without spin (with a GGA's pseudopotentials). The p levels are lowered by a fixed U, from linear response in other compounds: 8 eV on O. The d shells have U from linear response in PBEsol and J at 70% of the free atom's: 6.7 and 0.76 eV for Mn1; 6.7 and 0.76 eV for Mn2; 6.7 and 0.76 eV for Mn3. The 5d shells of Ta were left as bands.", "The paramagnet is an insulator, with a gap of 3.2 eV, where the bands have none. In their nearest 0.5 eV, the main bodies of states are 0% Mn1 d, 0% Mn2 d and 67% Mn3 d on the filled side and 1% Mn1 d, 0% Mn2 d and 2% Mn3 d on the empty one.", "Mn1's d shell holds 5.12 electrons with its share of the bonds (5.26 in the bands), and that number fluctuates by ±0.44. Electrons in each orbital, lowest level first (x lies along a, and z at right angles to a and b): e 1.02; e (dz²) 1.02; t₂ (dxz and dyz) 1.03 × 2; t₂ 1.03.", "Mn1's moment is 4.79 μB at any instant, as a root mean square along one axis, and 4.77 μB of that lasts rather than being screened. Its d states peak at about −3.7, −2.5 and +3.3 eV from the middle of the gap.", "Mn2's d shell holds 5.10 electrons with its share of the bonds (5.31 in the bands), and that number fluctuates by ±0.34. Electrons in each orbital, lowest level first (x lies along a, and z at right angles to a and b): dz² 1.01; mixed 1.01; mixed 1.02; dxz and dyz 1.03 × 2.", "Mn2's moment is 4.89 μB at any instant, as a root mean square along one axis, and 4.88 μB of that lasts rather than being screened. Its d states peak at about −4.2, −2.8 and +4.5 eV from the middle of the gap.", "Mn3's d shell holds 5.09 electrons with its share of the bonds (5.39 in the bands), and that number fluctuates by ±0.38. Electrons in each orbital (z lies about along the site's two shortest bonds, and x across those, towards a neighbouring O): mixed 1.01; mixed 1.02; mixed 1.01; mixed 1.02; dz² 1.03.", "Mn3's moment is 4.85 μB at any instant, as a root mean square along one axis, and 4.84 μB of that lasts rather than being screened. Its d states peak at about −3.4, −2.3, −1.6, +4.0 and +5.0 eV from the middle of the gap. Peaks that lie over 1 eV away are rough, and may merge. A broad band may give none, though it holds many states. The gap is found from a self-energy that is continued from imaginary frequencies, so gaps that differ by under about 0.4 eV may differ only by noise."]}, "run_times": {"this_calculation": ["Quantum ESPRESSO, DFPT@PBEsol linear-response Hubbard U with its ground state (52 atoms, 3 perturbed atoms, coarse k- and q-meshes): 2.7 h on 16 vCPUs (AMD EPYC)."]}}